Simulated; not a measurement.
{"formula": "CH2N4", "space_group": "P1", "property": "phonon spectrum", "method": {"name": "harmonic phonons by finite displacements in r²SCAN+rVV10", "program": "The DFT code for the forces and phonopy 4.13 for the interpolation, with our own scripts for the force constants and sums", "known_error": "In our tests of r²SCAN on insulators without moments, the highest optical frequency at Γ, without any longitudinal shift, was typically 1.3% from the measured one (91 crystals) and the entropy at 298 K 1.2% (62), with nine in ten within about 6 and 4%, but one soft polar mode was 30% too low."}, "notes": ["The force constants are from frozen waves at 12 distinct wavevectors, on a superlattice that is at least 9 Å across. One further wave was calculated apart, and the interpolation doesn't use it.", "The LO–TO splitting is from Born charges and ε∞ found by perturbation theory with r²SCAN.", "The optical frequencies at Γ are without the shift of the longitudinal modes.", "The sums over the modes are given whether or not the crystal survives to each temperature, and leave out anharmonicity and thermal expansion.", "The low modes, which move whole molecules or free atoms against one another, weren't tested against measurement.", "An instability between the calculated wavevectors could be missed, as could a weak one to a uniform strain.", "The Debye temperature is that of a Debye spectrum with the same mean frequency, and can lie far from the usual one, which rests on the sound waves.", "The dispersion's lines are in the reciprocal axes of the conventional cell, and run from Γ up to the wave that doubles the primitive cell. A point with * is interpolated, which is least sure for the lowest branches, and can make a real mode imaginary. At ζ = 0 the longitudinal modes have their shift for that direction. On a superlattice under 10 Å across, a low mode with * can be off by half or more, as one was in our test of HfVGe. Here the interpolation may well make the lowest modes too soft.", "A negative frequency is an imaginary one.", "Wavevectors q are in the reciprocal axes of the conventional cell.", "The remaining notes are on the crystal's structure and ground state.", "In a crystal of molecules, the gap in r²SCAN+rVV10 was typically 35 to 45% narrower than by G₀W₀ in our tests."], "caution": "Some of these results are doubtful; see the notes after them.", "values": {"has_imaginary_modes": null, "highest_frequency_cm-1": 3291, "optical_frequencies_at_gamma_cm-1": [136, 150, 194, 684, 743, 928, 965, 1027, 1042, 1083, 1112, 1157, 1280, 1293, 1467, 1584, 2725, 3286], "highest_longitudinal_frequency_at_gamma_cm-1": 3291, "frequencies_at_zone_boundary_cm-1": {"q = (1/2, 1/2, 0)": [28, 56, 122, 147, 152, 192, 688, 746, 933, 967, 1035, 1050, 1084, 1113, 1154, 1281, 1289, 1467, 1583, 2725, 3287], "q = (1/2, 1/2, 1/2)": [43, 106, 122, 127, 159, 216, 690, 749, 932, 982, 1012, 1043, 1079, 1108, 1150, 1277, 1320, 1476, 1554, 2809, 3287], "q = (0, 0, 1/2)": [49, 56, 81, 113, 171, 226, 684, 745, 931, 990, 1013, 1024, 1081, 1111, 1161, 1283, 1322, 1477, 1560, 2870, 3288], "q = (0, 1/2, 0)": [55, 69, 106, 118, 162, 181, 688, 745, 928, 982, 1032, 1047, 1086, 1099, 1142, 1282, 1289, 1466, 1589, 2725, 3289], "q = (0, 1/2, 1/2)": [60, 70, 93, 100, 142, 246, 685, 747, 931, 976, 1008, 1028, 1087, 1112, 1151, 1281, 1325, 1482, 1551, 2850, 3287], "q = (1/2, 0, 0)": [69, 102, 124, 144, 157, 194, 693, 746, 933, 982, 1036, 1051, 1083, 1100, 1142, 1281, 1287, 1466, 1586, 2725, 3289], "q = (1/2, 0, 1/2)": [75, 93, 116, 130, 163, 235, 687, 748, 935, 977, 1012, 1042, 1088, 1110, 1145, 1279, 1321, 1478, 1552, 2824, 3287]}, "dispersion_cm-1": {"(ζ, 0, 0)": {"ζ = 0": [0, 0, 0, 137, 155, 208, 687, 743, 933, 965, 1030, 1049, 1084, 1112, 1157, 1281, 1293, 1467, 1586, 2725, 3289], "ζ = 1/8*": [27, 36, 44, 141, 157, 205, 688, 743, 933, 968, 1030, 1049, 1084, 1111, 1155, 1281, 1292, 1467, 1586, 2725, 3289], "ζ = 1/4": [50, 68, 82, 148, 160, 197, 690, 744, 933, 973, 1033, 1050, 1083, 1108, 1149, 1281, 1290, 1467, 1586, 2725, 3289], "ζ = 3/8*": [64, 92, 110, 150, 158, 194, 692, 745, 933, 979, 1035, 1050, 1083, 1103, 1144, 1281, 1288, 1466, 1586, 2725, 3289], "ζ = 1/2": [69, 102, 124, 144, 157, 194, 693, 746, 933, 982, 1036, 1051, 1083, 1100, 1142, 1281, 1287, 1466, 1586, 2725, 3289]}, "(0, ζ, 0)": {"ζ = 0": [0, 0, 0, 140, 152, 196, 685, 743, 929, 966, 1030, 1042, 1084, 1112, 1157, 1282, 1294, 1467, 1587, 2725, 3290], "ζ = 1/8*": [9, 23, 48, 138, 153, 194, 685, 743, 929, 968, 1030, 1043, 1084, 1111, 1155, 1282, 1294, 1467, 1588, 2725, 3290], "ζ = 1/4*": [33, 46, 83, 128, 156, 188, 686, 744, 929, 973, 1030, 1044, 1084, 1107, 1150, 1282, 1292, 1467, 1588, 2725, 3290], "ζ = 3/8*": [49, 62, 105, 117, 160, 183, 687, 745, 928, 979, 1031, 1046, 1085, 1102, 1144, 1282, 1290, 1466, 1589, 2725, 3289], "ζ = 1/2": [55, 69, 106, 118, 162, 181, 688, 745, 928, 982, 1032, 1047, 1086, 1099, 1142, 1282, 1289, 1466, 1589, 2725, 3289]}, "(0, 0, ζ)": {"ζ = 0": [0, 0, 0, 137, 165, 193, 685, 743, 928, 966, 1029, 1053, 1086, 1123, 1161, 1283, 1301, 1467, 1589, 2864, 3287], "ζ = 1/8*": [-7, 19, 85, 133, 160, 190, 684, 743, 929, 968, 1027, 1049, 1086, 1121, 1161, 1284, 1303, 1469, 1585, 2865, 3287], "ζ = 1/4*": [20, 47, 117, 127, 171, 183, 684, 744, 930, 975, 1022, 1038, 1085, 1116, 1162, 1284, 1309, 1472, 1575, 2867, 3288], "ζ = 3/8*": [39, 55, 98, 116, 174, 211, 684, 745, 930, 984, 1017, 1028, 1082, 1112, 1162, 1283, 1318, 1476, 1565, 2869, 3288], "ζ = 1/2": [49, 56, 81, 113, 171, 226, 684, 745, 931, 990, 1013, 1024, 1081, 1111, 1161, 1283, 1322, 1477, 1560, 2870, 3288]}}, "density_of_states": {"bin_width_cm-1": 200, "percent_of_modes": [27, 2, 0, 10, 10, 24, 10, 10, 0, 0, 0, 0, 0, 3, 2, 0, 5]}, "mean_frequency_cm-1": 1009, "mean_frequency_by_element_cm-1": {"C": 892, "H": 1657, "N": 714}, "debye_temperature_of_the_mean_frequency_K": 1935, "widest_gap_cm-1": 1134, "branch_groups": [{"branches": 6, "range_cm-1": [0, 246], "kinetic_energy_percent": {"N": 78, "C": 17}}, {"branches": 1, "range_cm-1": [684, 693], "kinetic_energy_percent": {"N": 60, "C": 26, "H": 14}}, {"branches": 1, "range_cm-1": [743, 749], "kinetic_energy_percent": {"N": 97}}, {"branches": 1, "range_cm-1": [928, 935], "kinetic_energy_percent": {"H": 76, "C": 23}}, {"branches": 1, "range_cm-1": [965, 991], "kinetic_energy_percent": {"N": 69, "H": 25}}, {"branches": 2, "range_cm-1": [1008, 1055], "kinetic_energy_percent": {"H": 49, "N": 39, "C": 12}}, {"branches": 1, "range_cm-1": [1079, 1089], "kinetic_energy_percent": {"N": 86, "H": 10}}, {"branches": 1, "range_cm-1": [1099, 1123], "kinetic_energy_percent": {"N": 86, "H": 13}}, {"branches": 1, "range_cm-1": [1141, 1163], "kinetic_energy_percent": {"H": 49, "N": 43}}, {"branches": 2, "range_cm-1": [1277, 1325], "kinetic_energy_percent": {"N": 67, "C": 18, "H": 15}}, {"branches": 1, "range_cm-1": [1466, 1482], "kinetic_energy_percent": {"C": 54, "N": 31, "H": 15}}, {"branches": 1, "range_cm-1": [1551, 1591], "kinetic_energy_percent": {"H": 61, "N": 32}}, {"branches": 1, "range_cm-1": [2725, 2904], "kinetic_energy_percent": {"H": 89, "N": 11}}, {"branches": 1, "range_cm-1": [3286, 3291], "kinetic_energy_percent": {"H": 91}}], "zero_point_energy_meV_per_atom": 187.6, "vibrational_free_energy_meV_per_atom": {"50 K": 187, "100 K": 186, "200 K": 178, "298 K": 167, "600 K": 113, "1000 K": 4}, "vibrational_entropy_J_per_K_mol_atoms": {"50 K": 1.9, "100 K": 4.9, "200 K": 9.3, "298 K": 12.6, "600 K": 21.4, "1000 K": 30.8}, "isochoric_heat_capacity_J_per_K_mol_atoms": {"50 K": 3.1, "100 K": 5.5, "200 K": 7.3, "298 K": 9.5, "600 K": 16.1, "1000 K": 20.2}, "isochoric_specific_heat_at_298_K_J_per_g_K": 0.951, "mean_on_site_force_constant_N_per_m": {"C": 896, "H": 218, "N": 660}, "rms_displacement_along_one_axis_at_298_K_Å": null, "rms_displacement_along_one_axis_at_0_K_Å": null, "rms_displacement_by_axis_at_298_K_Å": null}, "measured": ["Measured: heat capacity 76.51 J/(mol K) (298.15 K, vacuum adiabatic calorimetry).", "Measured: standard entropy 96.39 J/(mol K), or 13.77 J/(K·mol of atoms) (298.15 K, vacuum adiabatic calorimetry from 5 K).", "Measured: standard entropy 96.39 J/(mol K) (298.15 K, vacuum adiabatic calorimetry from 5 K)."], "structure": {"cell": {"a": 3.505, "b": 4.674, "c": 4.889, "alpha": 107.9, "beta": 107.6, "gamma": 98.49}, "sites": [["C", "1a", 0, 0, 0], ["H", "1a", 0.1217, 0.1305, 0.4937], ["H", "1a", 0.7945, 0.7685, 0.8949], ["N", "1a", 0.1347, 0.1655, 0.8563], ["N", "1a", 0.1579, 0.1718, 0.3014], ["N", "1a", 0.3786, 0.4423, 0.0782], ["N", "1a", 0.3929, 0.4483, 0.3467]], "relaxed_in": "r²SCAN+rVV10", "starting_structure": "a measured one from the Crystallography Open Database"}, "ground_state": {"method": "r²SCAN+rVV10", "program": "dft", "energy_above_hull_meV_per_atom": 330, "magnetic_order": "none"}, "notes_on_the_results": {"notes": ["No mode is imaginary at the wavevectors that were calculated. Between them the interpolation dips to 33i cm⁻¹ in a few modes, which is probably its own error. Calculated directly at q = (1/4, −1/4, 0), where it gave 33i, the lowest mode is 19 cm⁻¹. At its other dips, calculated directly, the lowest mode is 30 cm⁻¹ at q = (0, 1/6, −1/6).", "The zone's boundary is listed only where a wave doubles the cell. The softest mode there has 80% of its kinetic energy on N and 17% on C.", "The displacements are unsettled and may be far off, and the sums at 50 to 200 K are less sure than the rest, since they rest on the longest waves, which the interpolation makes too soft.", "A mode at Γ or on the zone's boundary is too soft, beside the calculation's noise, to be sure of its frequency or that it's real.", "The remaining notes are on the crystal's structure and ground state.", "Its volume ends 8% smaller than in the measured structure from which it began. The calculation leaves out thermal and zero-point expansion."]}, "run_times": {"this_property": ["r²SCAN+rVV10 single point, 192 runs: from 5 s (7 atoms, 192 k-points) to 23 s (14 atoms, 96 k-points) on 4 vCPUs, summing to 33 min.", "r²SCAN+rVV10 single point, 126 runs: from 4 s to 19 s (both of those: 28 atoms, 48 k-points) on 16 vCPUs, summing to 16 min.", "r²SCAN DFPT permittivity and Born charges with their ground state (7 atoms, 144 k-points, further k-points of its own for the field's response): 5 s on 16 vCPUs (AMD EPYC).", "phonopy, phonon spectrum and thermal properties from given force constants (7 atoms): 4 s on 4 vCPUs (Intel Xeon).", "phonopy, phonon density of states from given force constants (7 atoms): 2 s on 4 vCPUs (Intel Xeon).", "phonopy, phonon dispersion from given force constants (7 atoms): 1 s on 4 vCPUs (Intel Xeon).", "Together these used 6.4 vCPU-hours."]}}